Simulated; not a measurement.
{"formula": "C14H12N4O3", "space_group": "P-1", "property": "band gap", "method": {"name": "HSE06, without phonons or spin–orbit coupling, but for the values that name the coupling", "program": "dft", "known_error": "In our tests on crystals of molecules or rare-gas atoms, HSE06's gap was 2 to 4.6 eV narrower than our G₀W₀'s and 3.8 narrower than one measured band gap, though 0.3 above one edge of absorption."}, "notes": ["Coordinates of k are in the reciprocal axes of the conventional cell."], "structure": {"cell": {"a": 6.722, "b": 7.349, "c": 12.387, "alpha": 86.88, "beta": 89.97, "gamma": 79.05}, "sites": [["C", "2i", 0.0034, 0.4584, 0.2607], ["C", "2i", 0.0832, 0.4468, 0.3649], ["C", "2i", 0.1054, 0.5246, 0.1742], ["C", "2i", 0.0984, 0.883, 0.886], ["C", "2i", 0.1942, 0.0587, 0.729], ["C", "2i", 0.2457, 0.9506, 0.6288], ["C", "2i", 0.2663, 0.9759, 0.4402], ["C", "2i", 0.2673, 0.5012, 0.3824], ["C", "2i", 0.2881, 0.5818, 0.1926], ["C", "2i", 0.3203, 0.744, 0.0114], ["C", "2i", 0.3465, 0.273, 0.9742], ["C", "2i", 0.3702, 0.5692, 0.2967], ["C", "2i", 0.4557, 0.9002, 0.8569], ["C", "2i", 0.4857, 0.7938, 0.9572], ["H", "2i", 0.0031, 0.3929, 0.4316], ["H", "2i", 0.0543, 0.0768, 0.1475], ["H", "2i", 0.0445, 0.5305, 0.0932], ["H", "2i", 0.032, 0.1166, 0.7286], ["H", "2i", 0.1401, 0.5829, 0.7533], ["H", "2i", 0.1604, 0.8829, 0.4299], ["H", "2i", 0.1896, 0.2617, 0.9853], ["H", "2i", 0.2496, 0.0863, 0.3771], ["H", "2i", 0.2741, 0.1747, 0.7285], ["H", "2i", 0.3312, 0.4919, 0.4633], ["H", "2i", 0.4196, 0.8946, 0.4418], ["H", "2i", 0.5142, 0.6104, 0.3092], ["O", "2i", 0.2255, 0.0664, 0.5409], ["O", "2i", 0.294, 0.7841, 0.6278], ["O", "2i", 0.4181, 0.0418, 0.1999], ["N", "2i", 0.1251, 0.7848, 0.9773], ["N", "2i", 0.2468, 0.9427, 0.8269], ["N", "2i", 0.3935, 0.6518, 0.1058], ["N", "2i", 0.4021, 0.3573, 0.8855]], "relaxed_in": "r²SCAN+rVV10", "starting_structure": "a measured one from the Crystallography Open Database"}, "values": {"band_gap_eV": 4.07, "gap_type": "direct", "valence_top_at": "zone-boundary point k = (0.5, 0, −0.5)", "conduction_bottom_at": "zone-boundary point k = (0.5, 0, −0.5)", "least_direct_gap_eV": 4.07, "band_gap_with_spin_orbit_eV": 4.07}, "ground_state": {"method": "r²SCAN+rVV10", "program": "dft", "energy_above_hull_meV_per_atom": 244, "band_gap_eV": 3.3, "magnetic_order": "none"}, "notes_on_the_results": {"notes": ["The valence bands are as high at the zone-boundary point k = (0.5, 0, 0), to within 0.01 eV.", "Spin–orbit coupling doesn't change the gap in r²SCAN on this structure, and so is taken not to change HSE06's.", "The remaining notes are on the crystal's structure and ground state.", "Its volume ends 7% smaller than in the measured structure from which it began. The calculation leaves out thermal and zero-point expansion."]}, "run_times": {"this_property": ["HSE06 single point with band energies (66 atoms, 12 k-points, bands at 7 k-points): 24 s on 32 vCPUs (Intel Xeon).", "r²SCAN single point, 2 runs (66 atoms): 8 s (18 k-points) and 33 s (80 k-points) on 16 vCPUs (Intel Xeon).", "r²SCAN single point with band energies, 3 runs (66 atoms, 18 k-points): from 8 s (bands at 15 k-points) to 77 s (bands at 88 k-points) on 16 vCPUs, summing to 1.9 min.", "r²SCAN+SOC single point with band energies (66 atoms, 18 k-points, with a search for the band edges over many further k-points): 44 s on 16 vCPUs (Intel Xeon).", "Together these used 66 vCPU-minutes.", "Of these, the runs added for a study of the band edges with spin–orbit coupling (methods run: r²SCAN, r²SCAN+SOC) used 53 vCPU-minutes.", "A calculation may also rest on runs that weren't added for it."]}}